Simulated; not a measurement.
{"property": "adsorption energy", "adsorbate": "ClF3", "adsorbate_name": "chlorine trifluoride", "adsorbate_formula": "ClF3", "surface": "bare Cu₂O(111)", "series": ["Adsorption of fluorinating gases on bare Cu₂O(111), changing the gas", "Adsorption of the compounds MF3 on bare Cu₂O(111), changing the central atom M", "Adsorption of ClF3 on bare oxides, changing the oxide"], "definition": "The energy of the slab with one adsorbate, less those of the relaxed clean slab and the free adsorbate, so that a negative one means binding. It has no zero-point, thermal or spin–orbit term.", "method": "Plane-wave PAW DFT, with a dipole correction and Gaussian smearing of 0.01 eV, extrapolated to none. r²SCAN+rVV10 relaxed the slabs at a cutoff of 570 eV with the Γ point. rev-vdW-DF2, RPBE-D3 and HSE06-D3 are self-consistent single points on those structures, at 510 eV. D3 is the dftd3 library's, with zero damping for RPBE and Becke–Johnson damping for HSE06. The free adsorbate is in a box, at Γ. The DFT code's cutoffs are the middle of a smooth edge, and its single points have its search for lower electronic states. Its runs with the adsorbate are spin-polarised, with a free moment. This state may have a partly filled band, so it and the clean slab also had single points with a Γ-centred 3×3 mesh. Those raise its energy in r²SCAN+rVV10 by 0.11 eV (1% of the first value), and give the values here. The structures were relaxed on the first mesh, from which the levels, moments and other properties come too. The lowest few structures were ranked again on the denser mesh, which gives the other relaxed structures' energies.", "slab": "The slab was cut from the bulk crystal, with 4 trilayers, of which the lowest 2 are held. Its back is bare and relaxed. Its cell has 32 O and 64 Cu, and one adsorbate on one side, which is 0.81 per nm².", "search": "The learned potential PET-MAD with D3 and another learned potential proposed poses from 208 starts and 48 further moves. DFT took a few steps in 15 trials, and went on to relax 7. The search was for the whole molecule, and didn't look for its reactions, whose products may lie much lower. Starts were put in contact, so a barrier may lie between the gas and a structure here.", "known_errors": "Against 25 measured energies of small molecules on bare MgO, TiO₂ and ZnO, r²SCAN+rVV10 passed our check. It missed them by 0.12 eV on average (20% of their mean), always binding too strongly, and changes between like cases by 0.08 eV (23%). The other methods' errors in the energies were 9% in rev-vdW-DF2, 17% in RPBE-D3, 24% in HSE06-D3 and 19% in ωB97M-V. None of those adsorbates split or took the slab's atoms, so this case counts as unchecked. In 76 adsorptions of molecules on silicon and, less often, its oxide and nitride, mostly weak ones, the mean differences from our values corrected to CCSD(T) were 8% (0.05 eV) for r²SCAN+rVV10, 10% for rev-vdW-DF2, 12% for ωB97M-V, 15% for RPBE-D3 and 17% for HSE06-D3. In 70 random cases, two searches that were at least as thorough as this one differed by over 0.05 eV in five (by up to 1.2 eV, or about 50%), and in a sixth only one of them found a minimum with the molecule whole. So a lower structure is missed in a few per cent or more. In 25 cases, 1.3 to 2 times the area moved the energy by 0.02 eV on average (1%), and 0.19 at most. In 27 cases on nine crystalline faces, a slab half as thick again moved it by 0.01 eV on average (1%) and 0.08 at most, but on rutile TiO₂(110) the thickness moved it by up to 0.3 eV (12%).", "notes": ["This is the stoichiometric face, whose singly bonded Cu have sunk sideways, 1.6 Å from their sites, and move easily. A face without them may be more stable, and wasn't tried.", "The energies here count from a higher, metastable form."], "doubts": ["Some of these results are doubtful; see the notes after them."], "outcome": "No start stayed whole when DFT relaxed it, even one that began with no bond to the surface, so there is no value for the whole adsorbate. The rest is for the lowest product of those starts or of the same at other sites, which needn't be the lowest that there is.", "energy_of_that_product_eV": {"r²SCAN+rVV10": -8.56, "rev-vdW-DF2": -7.07, "RPBE-D3": -6.75, "HSE06-D3": null}, "why_null": {"HSE06-D3": "It was run only on the first mesh, which is too coarse for this state."}, "agreement": "The 3 functionals agree on the sign. They span 1.81 eV, or 21% of r²SCAN+rVV10's value.", "energy_from_the_free_adsorbate_on_the_first_mesh_which_is_too_coarse_eV": {"r²SCAN+rVV10": -8.67, "rev-vdW-DF2": -7.27, "RPBE-D3": -6.94, "HSE06-D3": -7.56}, "in_r²SCAN+rVV10": {"geometry": {"about": "A bond here is a distance within 0.4 Å of the sum of two covalent radii, or 0.3 Å with H.", "binding": "It is split into Cl (bonded to the surface's Cu) and 3 × F (bonded to the surface's Cu). Within the adsorbate 3 Cl–F bonds opened.", "bonds_to_the_surface": {"adsorbate Cl (which had bonds to 3 F) to surface Cu (which had bonds to 1 O)": {"ang": [2.15], "bond_index_ICOBI": [0.4]}, "adsorbate F (which had bonds to 1 Cl) to surface Cu (which had bonds to 1 O)": {"ang": [1.79, 1.79, 1.99], "bond_index_ICOBI": [0.33, 0.33, 0.13]}, "adsorbate Cl (which had bonds to 3 F) to surface Cu (which had bonds to 2 O)": {"ang": [2.42, 2.62], "bond_index_ICOBI": [0.2, 0.1]}, "adsorbate F (which had bonds to 1 Cl) to surface Cu (which had bonds to 2 O)": {"ang": [2.04, 2.15, 2.24, 2.26], "bond_index_ICOBI": [0.13, 0.11, 0.07, 0.08]}}, "height_of_its_lowest_F_over_the_outermost_O_ang": 0.13, "largest_move_in_the_slab_but_for_H_ang": {"Cu": 2.36}, "shortest_distance_to_its_periodic_images_ang": 5.84}, "rVV10's_term_within_the_whole_eV": -0.28, "bader_charges_e": {"net_on_the_adsorbate's_atoms": -2.65, "at_its_closest_bonds_before_and_after": {"surface Cu (which had bonds to 1 O)": [0.32, 0.76], "adsorbate Cl (which had bonds to 3 F)": [1.31, -0.49], "adsorbate F (which had bonds to 1 Cl)": [-0.47, -0.7], "surface Cu (which had bonds to 2 O)": [0.65, 0.96]}}, "dipole_of_the_free_adsorbate_debye": 0.57, "shift_of_the_vacuum_level_on_adsorption_eV": 1.07, "moments_muB": {"free_adsorbate": 0.0, "clean_slab": 0.0, "slab_with_the_adsorbate": 0.0, "of_which_on_the_adsorbate_by_hirshfeld": -0.03, "largest_on_an_atom_of_the_slab": {"Cu": -0.43}}, "other_relaxed_structures": [{"binding": "It is split into ClF (with no bond to the surface) and 2 × F (bonded to the surface's Cu). Within the adsorbate 2 Cl–F bonds opened.", "moment_muB": 2.0, "energy_from_the_same_zero_eV": -5.13}], "structure": {"about": "In Å, from the slab's nearest atom, with z along the outward normal.", "cell_ang": [[11.965, 0.0, 0.0], [-5.982, 10.362, 0.0], [0.0, 0.0, 30.0]], "adsorbate": ["Cl -2.40 3.51 2.28", "F -0.82 0.45 1.52", "F -3.26 6.21 0.93", "F -5.03 0.95 1.67"], "nearest_atoms_of_the_slab": ["Cu 0.00 0.00 0.00", "Cu -5.36 0.19 0.08", "Cu -2.36 4.52 0.39", "Cu -3.73 8.03 0.13", "Cu -4.12 2.69 0.79", "Cu -5.34 5.50 0.52", "Cu -1.18 2.31 0.30", "Cu -2.78 -0.21 0.22", "O -5.36 7.21 -0.22", "O -2.56 4.93 -1.46", "O -2.19 8.83 0.64", "O -2.86 1.59 -0.18", "Cu -0.88 7.73 0.12", "O -5.49 3.85 1.20", "O 0.45 3.02 0.64", "Cu -6.81 3.01 0.34", "O -2.64 -1.93 0.73", "Cu -2.49 6.63 -2.16", "Cu -1.05 -2.55 0.18", "Cu -8.12 0.16 0.13", "O 0.55 -0.26 -1.71", "O -5.52 -0.19 -1.70", "Cu -5.43 6.83 -2.02", "Cu 0.39 4.72 0.10", "Cu 2.01 2.44 0.01", "O -8.20 1.95 -0.22", "Cu -4.02 4.11 -2.22", "O 0.45 6.52 -0.19"]}}, "orbital_levels_from_the_vacuum_eV": {"about": "A thin slab's edges differ from a thick crystal's, and may be those of either face. An empty level within 1.2 eV of the vacuum is left out.", "r²SCAN+rVV10": {"clean_slab_over_the_whole_zone": {"highest_filled": -5.16, "lowest_empty": -4.29}, "free_adsorbate": {"highest_filled": -8.42, "lowest_empty": -4.98}, "with_the_adsorbate_on_the_mesh": {"highest_filled": -6.13, "lowest_empty": -6.0, "shares_of_those_on_the_adsorbate": [0.02, 0.03]}}, "HSE06": {"clean_slab_over_the_whole_zone": {"highest_filled": -5.8, "lowest_empty": -3.76}, "free_adsorbate": {"highest_filled": -9.54, "lowest_empty": -4.42}, "with_the_adsorbate_on_the_mesh": {"highest_filled": -6.6, "lowest_empty": -5.87, "shares_of_those_on_the_adsorbate": [0.02, 0.04]}}}, "notes_on_the_results": {"doubts": ["In rev-vdW-DF2, RPBE and HSE06, the slab with the adsorbate ended with another spin than that in which it was relaxed.", "With the adsorbate the slab has little or no gap in r²SCAN+rVV10, so the energy may depend more than usual on the cell, the mesh and the functional.", "An atom of the slab more than 5 Å from the adsorbate moved by 0.6 Å, so the value may depend on the size of the cell."]}, "runs_below": "They are those on the slab with its adsorbate, and any that ran out of memory. The references' had like inputs, and are left out with their warnings. The first steps were stopped after six on purpose, which the DFT code can call a failure.", "run_times": ["relaxations with a learned potential, and not DFT (100 atoms): 24 s on one shared H100.", "search for poses with the learned potential PET-MAD-S 1.6.0 and D3 (100 atoms): 1,172 s on 16 vCPUs (AMD EPYC).", "r²SCAN+rVV10 first steps from several poses in the DFT code, 4 runs (100 atoms): 410 to 773 s each on 8 vCPUs (AMD EPYC, Intel Xeon).", "r²SCAN+rVV10 relaxation, 9 runs (100 atoms): 170 to 1,240 s each on 8 vCPUs (AMD EPYC, Intel Xeon).", "r²SCAN+rVV10 single point, 4 runs (100 atoms): 309 to 2,395 s each on 8 vCPUs (AMD EPYC, Intel Xeon).", "rev-vdW-DF2 and RPBE single points (100 atoms): 842 s on 8 vCPUs (AMD EPYC).", "run in the DFT code that needed more memory: 2,002 s on 8 vCPUs (Intel Xeon).", "HSE06 single point (100 atoms): 2,554 s on 16 vCPUs (AMD EPYC).", "r²SCAN+rVV10 single point, 2 runs (100 atoms): 1,206 to 2,510 s each on 32 vCPUs (Intel Xeon).", "rev-vdW-DF2 single point (100 atoms): 678 s on 32 vCPUs (AMD EPYC).", "RPBE single point (100 atoms): 357 s on 32 vCPUs (AMD EPYC)."]}